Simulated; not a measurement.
{"formula": "Hg2GeO4", "space_group": "Fddd", "property": "Seebeck coefficient against doping and temperature", "of": {"carriers": "electrons"}, "method": {"name": "Boltzmann equation at a constant relaxation time, on r²SCAN's bands with spin–orbit coupling", "program": "The DFT code and BoltzTraP2 26.3.1", "known_error": "In our only tests with gaps over 1 eV in r²SCAN, on three oxides and TiCoSb, whose gaps reach 2.2 eV, it fell short of all 14 measured coefficients, typically by a third."}, "notes": ["BoltzTraP2 interpolated the bands from 240 k-points that symmetry leaves distinct, and misses further points near the edges by about 1 meV.", "Each mass is that of one parabolic band with as many electrons and the same conductivity or Seebeck coefficient.", "The values without an axis are for grains of all orientations side by side.", "While one sign of carrier conducts, the coefficient depends on how the relaxation time changes with energy, and not on its length. The second set of values has scattering in proportion to the density of states, which in doped crystals missed measurements by more, nearly always falling short, and sometimes had the wrong sign.", "The highest power factor is sought among the dopings of 10¹⁷ to 10²¹ per cm³ that give the coefficient the carriers' own sign, and leave the Fermi level within 0.5 eV of the gap.", "Doping only moves the Fermi level in the static crystal's bands, which is crude at 10²¹ per cm³. Phonon drag and polarons are left out, and whether the crystal can be so doped or so heated isn't calculated.", "The remaining notes are on the crystal's structure and ground state.", "The gap in r²SCAN is typically 20 to 30% too narrow, by our tests."], "caution": "Some of these results are doubtful; see the notes after them.", "values": {"net_doping_per_cm3": [1e+18, 1e+19, 1e+20, 1e+21], "seebeck_coefficient_microvolt_per_K": {"300 K": [-399, -208, -65, null], "600 K": [-488, -292, -119, null], "900 K": [-540, -343, -160, null]}, "seebeck_coefficient_with_scattering_by_density_of_states_microvolt_per_K": {"300 K": [-351, -167, -43, null], "600 K": [-442, -248, -85, null], "900 K": [-493, -297, -120, null]}, "seebeck_coefficient_by_axis_microvolt_per_K": {"a": {"300 K": [-401, -210, -67, null], "600 K": [-490, -295, -121, null], "900 K": [-543, -347, -163, null]}, "b": {"300 K": [-400, -210, -67, null], "600 K": [-490, -295, -122, null], "900 K": [-544, -347, -163, null]}, "c": {"300 K": [-398, -207, -64, null], "600 K": [-486, -290, -117, null], "900 K": [-537, -341, -157, null]}}, "conductivity_over_relaxation_time_1e18_per_ohm_m_s": {"300 K": [0.064, 0.64, 6.2, null], "600 K": [0.063, 0.63, 6.1, null], "900 K": [0.062, 0.62, 6.0, null]}, "conductivity_over_relaxation_time_by_axis_1e18_per_ohm_m_s": {"a": {"300 K": [0.047, 0.47, 4.6, null], "600 K": [0.046, 0.46, 4.6, null], "900 K": [0.046, 0.46, 4.6, null]}, "b": {"300 K": [0.039, 0.39, 3.9, null], "600 K": [0.039, 0.39, 3.9, null], "900 K": [0.039, 0.39, 3.9, null]}, "c": {"300 K": [0.11, 1.1, 10, null], "600 K": [0.1, 1.0, 9.9, null], "900 K": [0.1, 1.0, 9.6, null]}}, "undoped_seebeck_coefficient_microvolt_per_K": {"900 K": -761}, "undoped_seebeck_coefficient_with_scattering_by_density_of_states_microvolt_per_K": {"900 K": -837}, "undoped_seebeck_coefficient_by_axis_microvolt_per_K": {"a": {"900 K": -672}, "b": {"900 K": -770}, "c": {"900 K": -802}}, "undoped_conductivity_over_relaxation_time_1e18_per_ohm_m_s": {"900 K": 0.0012}, "undoped_conductivity_over_relaxation_time_by_axis_1e18_per_ohm_m_s": {"a": {"900 K": 0.00093}, "b": {"900 K": 0.00074}, "c": {"900 K": 0.0019}}, "undoped_carriers_of_each_sign_per_cm3": {"900 K": 1.8e+16}, "fermi_level_above_the_conduction_band_bottom_eV": {"300 K": [-0.05, 0.01, 0.16, null], "600 K": [-0.16, -0.04, 0.15, null], "900 K": [-0.29, -0.11, 0.12, null]}, "conductivity_mass_in_electron_masses": {"300 K": [0.44, 0.44, 0.45, null], "600 K": [0.45, 0.45, 0.46, null], "900 K": [0.46, 0.46, 0.47, null]}, "seebeck_mass_in_electron_masses": {"300 K": [0.48, 0.48, 0.48, null], "600 K": [0.48, 0.48, 0.48, null], "900 K": [0.48, 0.48, 0.48, null]}, "highest_power_factor_over_relaxation_time_1e10_W_per_m_K2_s": {"300 K": 3.2, "600 K": 8.7, "900 K": 16}, "doping_at_that_power_factor_per_cm3": {"300 K": 3e+19, "600 K": 8e+19, "900 K": 1e+20}, "seebeck_coefficient_at_that_power_factor_microvolt_per_K": {"300 K": -133, "600 K": -134, "900 K": -138}, "gap_of_these_bands_eV": 1.56}, "structure": {"origin_choice": 2, "cell": {"a": 6.686, "b": 10.81, "c": 11.49}, "sites": [["Hg", "16f", 0.125, 0.4481, 0.125], ["Ge", "8a", 0.125, 0.125, 0.125], ["O", "32h", 0.0191, 0.272, 0.4589]], "relaxed_in": "r²SCAN", "starting_structure": "a measured one from the Crystallography Open Database"}, "ground_state": {"method": "r²SCAN", "program": "dft", "energy_above_hull_meV_per_atom": 2, "magnetic_order": "none"}, "notes_on_the_results": {"notes": ["The bands have a gap of 1.56 eV, against a gap of 1.58 eV without spin–orbit coupling.", "Within 0.3 eV of their bottom, the conduction bands have minima at Γ (one valley).", "The undoped values hang on the gap, and the coefficient above all on the assumption that electrons and holes have the same relaxation time. At 900 K they hold only for a perfect crystal, since a real one's defects can outnumber so few carriers. At 900 K the coefficient can be tens of μV/K off, since the sums count no state over 18 kT from the Fermi level. At 300 and 600 K the gap is too wide for the sums to give them.", "A null Seebeck coefficient at one doping is where the Fermi level would lie over 0.5 eV beyond the gap, which wasn't calculated."]}, "run_times": {"this_property": ["r²SCAN+SOC single point with band energies, 3 runs (14 atoms, 45 k-points): from 27 s (bands at 56 k-points) to 75 s (bands at 170 k-points) on 16 vCPUs (Intel Xeon), summing to 2.2 min.", "BoltzTraP2, band interpolation and Boltzmann transport (14 atoms, 10 bands, 240 irreducible k-points): 6 s on 4 vCPUs (AMD EPYC).", "BoltzTraP2, band interpolation and search for valleys (14 atoms, 10 bands, 240 irreducible k-points): 3 s on 4 vCPUs (AMD EPYC).", "Together these used 35 vCPU-minutes."]}}